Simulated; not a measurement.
{"formula": "ZnMn3N2", "space_group": "P6_3/mmc", "property": "band gap", "method": {"name": "HSE06, without phonons or spin–orbit coupling", "program": "dft", "known_error": "In our tests HSE06 left no gap in two magnets that are measured to have one of about 1 eV or more."}, "notes": ["The calculation keeps the crystal's symmetry, so it could miss a gap that needs orbitals or charges to order, or atoms to pair.", "The remaining notes are on the crystal's structure and ground state.", "r²SCAN can give a metal moments that are too large, or that the real one lacks, and can choose the wrong order.", "r²SCAN's large moments on Mn made several metals' volumes over 5% too large in our tests."], "caution": "The crystal's structure or ground state is in some doubt; see the notes after the results.", "structure": {"cell": {"a": 2.913, "c": 17.974}, "sites": [["Zn", "2b", 0, 0, 0.25], ["Mn", "2a", 0, 0, 0], ["Mn", "4f", "1/3", "2/3", 0.1314], ["N", "4f", "1/3", "2/3", 0.5679]], "relaxed_in": "r²SCAN", "starting_structure": "a calculated one from the Open Quantum Materials Database"}, "values": {"band_gap_eV": 0.0}, "ground_state": {"method": "r²SCAN", "program": "dft", "energy_above_hull_meV_per_atom": 38, "band_gap_eV": 0.0, "magnetic_order": "antiferromagnetic"}, "notes_on_the_results": {"notes": ["The remaining notes are on the crystal's structure and ground state.", "In its magnetic order, a distortion strains the crystal by up to 1.5% and shifts atoms by up to 0.08 Å, which is averaged out in the structure that is given."]}, "run_times": {"this_property": ["HSE06 single point with band energies (24 atoms, 70 k-points, bands at 14 k-points, spin-polarised): 1.9 min on 16 vCPUs (AMD EPYC).", "HSE06 single point with band energies (24 atoms, 70 k-points, bands at 14 k-points, spin-polarised): 79 s on 32 vCPUs (AMD EPYC).", "PBEsol+U single point, 2 runs (24 atoms, 15 k-points, spin-polarised): 11 to 14 s each on 4 vCPUs (AMD EPYC).", "PBEsol+U search for the lowest filling of the orbitals (24 atoms, 15 k-points, spin-polarised, light settings): 12 s on 4 vCPUs (AMD EPYC).", "Together these used 75 vCPU-minutes."]}}